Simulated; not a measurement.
{"formula": "Y6AuTe2", "space_group": "P-62m", "property": "magnetic ground state among collinear orders", "method": {"name": "r²SCAN+rVV10", "program": "dft", "known_error": "On metals with no moment on V to Ni or in an f shell in our tests, it told rightly whether a magnet has a net moment or is an antiferromagnet in 4 of 7, gave moments to 7 of 18 that have no magnetic order, and made weak magnets' moments several times too large. Its competing phases and elements may have used any of our builds. Put on one zero, their energies agreed within 0.13 meV per atom in nine of ten, but about one magnetic run in fifty ended in another state."}, "notes": ["The moments are spins alone, and a site's is that within a sphere whose radius is about 0.4 of its atom's shortest bond.", "A label such as Y1 counts that element's sites, in the structure's order.", "The values with spin–orbit coupling rest on a further run, with no atom moved and the spins started along c. All the others leave it out."], "caution": "Some of these results are doubtful; see the notes after them.", "values": {"magnetic_order": "ferromagnetic", "kind_of_order_is_decided_in_this_method": false, "net_moment_μB_per_formula_unit": 0.75, "magnetisation_T": 0.036, "site_moments_μB": {"Y1": 0.05, "Y2": 0.05}, "spin_polarisation_at_fermi_level_percent": -10, "with_spin_orbit": {"net_spin_moment_μB_per_formula_unit": 1.53}, "without_it_on_the_same_k_points": {"net_spin_moment_μB_per_formula_unit": 1.66}, "list_of_orders": [{"order": "parallel spins", "energy_meV_per_magnetic_atom": 0}, {"order": "no moments", "energy_meV_per_magnetic_atom": 2.0}]}, "structure": {"cell": {"a": 8.402, "c": 4.019}, "sites": [["Y", "3f", 0.4016, 0, 0], ["Y", "3g", 0.7499, 0, 0.5], ["Au", "1a", 0, 0, 0], ["Te", "2d", "1/3", "2/3", 0.5]], "relaxed_in": "r²SCAN+rVV10", "starting_structure": "a calculated one from the Open Quantum Materials Database"}, "ground_state": {"method": "r²SCAN+rVV10", "program": "dft", "energy_above_hull_meV_per_atom": 40}, "notes_on_the_results": {"notes": ["By their coarse meshes of k-points, the list's energies can be several meV off.", "The polarisation is averaged over about 0.1 eV, and is negative since it favours the minority spin.", "The crystal lies 40 meV per atom above another structure of this formula, one built by analogy with a form of Y₆AgTe₂, in space group Pnma.", "The magnetic order is undecided, since the lowest states are too close to rank with confidence. One of them has no moments, and the values are for another. The pairs that Te bridges at over 140° are Y–Te–Y at 6.11 Å (142°). DFT often gives a metal weak moments that the real one lacks, so this one's may not be real.", "No state is clearly lower than this one, of those found from seven collinear starts. The list's distances and energies, per Y, are from rougher runs with fewer k-points, on the structure relaxed from parallel spins. With the two compared states relaxed and with the full k-points, the best other state lies 2.7 meV per Y higher. One rougher run, whose opposed spins are slight within the atomic spheres, ended 1.1 meV per Y below parallel spins, and isn't counted among the other states.", "Its states at the Fermi level have no value with spin–orbit coupling, since the ground state and the further runs with it and without it don't all have the same net moment, which may or may not be the coupling's doing."]}}